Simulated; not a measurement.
{"formula": "HgFeO3", "space_group": "P2_1/m", "property": "Bader charges", "method": {"name": "r²SCAN+U+rVV10 (U = 2.5 eV on Fe), with Bader's analysis of the density", "program": "our DFT code", "known_error": "In our tests on over 100 crystals, our DFT code's and VASP's mean charges of an element differed by 0.01 e in the median, and by about 0.3 e at most, in perchlorates, where our DFT code's match a calculation with all the electrons."}, "notes": ["Sites are numbered by element in the order of the structure's list, and are given only where an element's atoms differ by 0.05 e or more.", "A Bader charge is not an oxidation state: in a salt it's usually smaller, and in an alloy it also counts how the atoms share the space.", "Our own script averages the atoms' charges, and gives any maximum of the density on a bond between two like atoms of a non-metal or metalloid to those atoms.", "The values leave out spin–orbit coupling.", "The remaining notes are on the crystal's structure and ground state.", "In our tests on oxides, the gap in r²SCAN with a U missed measured ones by 0.5 eV on average, and was about as often too wide as too narrow.", "With spin–orbit coupling a gap in r²SCAN+U+rVV10 is usually too narrow, so it needn't be nearer the real one than the gap without.", "r²SCAN+U+rVV10 can choose the wrong magnetic order, or give one to a crystal that really has none."], "structure": {"cell": {"a": 5.465, "b": 3.455, "c": 7.552, "beta": 106.28}, "sites": [["Hg", "2e", 0.2004, 0.25, 0.3534], ["Fe", "2e", 0.373, 0.25, 0.8405], ["O", "2e", 0.0579, 0.25, 0.6724], ["O", "2e", 0.5544, 0.25, 0.6672], ["O", "2e", 0.6682, 0.25, 0.0595]], "relaxed_in": "r²SCAN+U+rVV10 (U = 2.5 eV on Fe)", "starting_structure": "a calculated one from the Alexandria database"}, "values": {"mean_charges_e": {"Hg": 1.21, "Fe": 1.89, "O": -1.03}, "charges_of_unlike_sites_e": {"O1": -0.96, "O2": -1.0, "O3": -1.14}, "mean_basin_volumes_Å3": {"Hg": 19.2, "Fe": 8.4, "O": 13.6}}, "ground_state": {"method": "r²SCAN+U+rVV10", "program": "our DFT code", "energy_above_hull_meV_per_atom": 186, "magnetic_order": "antiferromagnetic"}, "run_times": {"this_property": ["Our DFT code, r²SCAN+U+rVV10 single point with Bader charges (10 atoms, 280 k-points, spin-polarised): 55 s on 16 vCPUs (Intel Xeon)."]}}